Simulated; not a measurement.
{"formula": "La6Rh2Ir", "space_group": "P2_1/c", "property": "plasma frequency and Fermi velocity", "method": {"name": "r²SCAN", "program": "The DFT code and BoltzTraP2 26.3.1", "known_error": "In our tests on 28 metals, its plasma frequencies missed the measured ones by 13% in the median and were mostly too high, most of all in the magnets Fe and FeSn, at 1.7 and 2.6 times the measured."}, "notes": ["BoltzTraP2 interpolated the bands from 5844 irreducible k-points. The sums over the Fermi surface are at 300 K, without spin–orbit coupling. The plasma frequency is Drude's, unscreened. All electrons are taken to have one mean free path λ, which isn't calculated. Correlations that make electrons heavier are left out."], "values": {"plasma_frequency_eV": 1.89, "rms_fermi_velocity_1e5_m_per_s": 2.0, "resistivity_times_mean_free_path_1e-16_ohm_m2": 30.0, "lowest_plasma_frequency_eV": 1.78, "highest_plasma_frequency_eV": 1.94, "resistivity_times_mean_free_path_along_best_axis_1e-16_ohm_m2": 27.9, "resistivity_times_mean_free_path_along_worst_axis_1e-16_ohm_m2": 34.1}, "structure": {"cell": {"a": 7.035, "b": 7.407, "c": 12.467, "beta": 120.46}, "sites": [["La", "4e", 0.0687, 0.0763, 0.2431], ["La", "4e", 0.2737, 0.6848, 0.0921], ["La", "4e", 0.3916, 0.1817, 0.0653], ["Rh", "4e", 0.3275, 0.105, 0.7902], ["Ir", "2a", 0, 0, 0]], "relaxed_in": "r²SCAN", "starting_structure": "a calculated one from the Alexandria database"}, "ground_state": {"method": "r²SCAN", "program": "dft", "energy_above_hull_meV_per_atom": 37, "magnetic_order": "none"}, "notes_on_the_results": {"notes": ["The plasma frequency is 1.78 eV at 22° from the normal to the bc plane and 1.94 across that direction, with a root mean square of 1.89. On their own k-mesh, these sums have 1.06 states per eV and atom at the Fermi level.", "The resistivity times λ is 27.9 × 10⁻¹⁶ Ω m² at 2° from [10−1], 28.7 along b and 34.1 at 23° from the normal to the bc plane, with a harmonic mean of 30.0."]}, "run_times": {"this_property": ["r²SCAN single point with band energies, 31 runs (18 atoms, 90 k-points): from 28 s (bands at 45 k-points) to 85 s (bands at 390 k-points) on 16 vCPUs, summing to 33 min.", "BoltzTraP2, band interpolation and Boltzmann transport, 5 runs (18 atoms, 12 bands): from 3 s (45 irreducible k-points) to 31 s (2,124 irreducible k-points) on 4 vCPUs (AMD EPYC), summing to 46 s.", "BoltzTraP2, band interpolation and Boltzmann transport (18 atoms, 12 bands, 5,844 irreducible k-points): 91 s on 32 vCPUs (Intel Xeon).", "Together these used 9.6 vCPU-hours."]}}